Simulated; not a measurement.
{"material": "amorphous In₃₂Sn₂₈Zn₂₀Zr₂₀ oxide", "nominal_atomic_percent": {"In": 12.12, "O": 62.12, "Sn": 10.61, "Zn": 7.58, "Zr": 7.58}, "how_its_cells_were_made": "The learned potential PET-MAD-S 1.6 cooled 6 melts of about 100 atoms (starting temperature 3700 to 4200 K) at 81 to 92 K/ps, with its pressure corrected to DFT's, to 45% of their starting temperature, and then to 300 K in a few ps. VASP, in r²SCAN+rVV10 without spin, then relaxed each glass's atoms and volume at 0 K. Springs kept the hot anions from pairing. So fast a quench leaves more disorder than a real glass has, and the composition may really crystallise or unmix.", "cell": "Number 6 of 6. One cell's values scatter about the glass's.", "atoms_in_the_cell": {"In": 12, "O": 61, "Sn": 11, "Zn": 7, "Zr": 7}, "structure": {"method": "A learned potential's quench, last relaxed in r²SCAN+rVV10 by our DFT code.", "cubic_cell_side_angstrom": 10.719, "positions_angstrom": {"In": [[2.07, 3.58, 1.01], [3.3, 2.92, 8.98], [5.28, 5.0, 10.38], [8.05, 3.99, 5.53], [2.8, 9.42, 8.94], [9.45, 0.7, 5.98], [8.59, 8.61, 1.27], [10.52, 3.47, 8.37], [8.25, 5.69, 9.25], [6.36, 0.61, 5.16], [5.57, 3.39, 2.69], [2.11, 6.25, 9.13]], "O": [[4.21, 10.03, 1.57], [5.21, 2.38, 8.51], [6.41, 10.64, 3.16], [9.11, 7.41, 8.52], [1.64, 9.91, 2.1], [9.32, 1.92, 9.44], [0.27, 1.9, 6.88], [6.7, 0.87, 10.08], [8.13, 9.72, 5.43], [8.59, 4.17, 7.58], [9.73, 7.44, 5.73], [4.33, 5.82, 5.39], [8.04, 1.91, 4.85], [2.04, 7.35, 5.24], [10.49, 1.28, 4.17], [3.03, 7.81, 10.41], [6.9, 7.55, 3.13], [1.85, 4.71, 4.99], [1.07, 10.25, 9.86], [2.51, 1.91, 4.68], [6.97, 6.86, 6.57], [5.83, 4.33, 6.72], [7.13, 3.96, 9.97], [5.88, 5.16, 1.61], [3.68, 4.28, 3.31], [9.12, 9.85, 10.41], [0.15, 7.77, 0.44], [10.09, 4.39, 5.08], [4.7, 9.87, 9.62], [1.97, 9.96, 6.49], [4.03, 7.92, 7.51], [1.55, 5.46, 0.22], [3.87, 5.21, 8.64], [4.84, 10.62, 6.37], [8.86, 4.35, 1.91], [7.18, 2.12, 1.74], [4.54, 1.74, 1.9], [8.3, 6.64, 0.49], [9.22, 9.88, 2.8], [6.55, 9.12, 0.95], [0.65, 4.24, 2.42], [5.19, 8.25, 4.9], [9.8, 1.6, 1.28], [3.91, 3.57, 0.15], [1.34, 2.74, 9.8], [3.61, 9.92, 4.07], [7.0, 9.41, 8.31], [6.15, 6.57, 9.23], [7.39, 1.21, 7.39], [9.81, 4.5, 10.21], [5.32, 2.44, 4.63], [2.89, 3.06, 6.95], [0.76, 5.26, 7.71], [3.15, 0.79, 8.33], [9.61, 9.99, 7.7], [1.63, 1.92, 2.23], [1.32, 7.95, 8.27], [1.31, 6.72, 2.61], [9.39, 6.91, 2.77], [3.78, 7.42, 2.51], [6.96, 4.87, 4.02]], "Sn": [[0.46, 6.03, 5.89], [8.57, 2.99, 0.43], [2.1, 8.1, 1.39], [3.49, 8.86, 5.79], [2.87, 6.11, 3.79], [7.62, 5.86, 2.31], [5.91, 0.43, 1.14], [5.17, 6.23, 7.37], [2.16, 1.19, 6.59], [8.25, 8.38, 6.98], [8.27, 0.23, 8.99]], "Zn": [[9.18, 8.39, 4.1], [6.0, 8.45, 9.86], [0.09, 0.26, 2.43], [6.9, 3.15, 8.08], [0.3, 1.15, 10.47], [6.2, 6.58, 4.77], [8.43, 1.1, 2.99]], "Zr": [[5.36, 0.43, 8.26], [0.77, 3.07, 4.02], [10.49, 5.77, 1.32], [10.55, 8.73, 9.33], [3.07, 0.6, 2.79], [4.05, 3.73, 5.44], [5.26, 8.83, 2.94]]}}, "density": {"method": "The volume that VASP's r²SCAN+rVV10 gave after the learned potential's quench.", "known_error": "It was 4% from the measured density (root mean square) in 45 oxide glasses and dense films.", "g_per_cm3": 6.41}, "thermal_conductivity": {"method": "Calculated by the harmonic theory of Allen and Feldman, in r²SCAN+rVV10 without spin, by our plane-wave PAW DFT code. That relaxed the cell's atoms again at its volume, to 0.003 eV/Å, and found its force constants by perturbation theory, at 500 eV and Γ. They were interpolated to 4×4×4 wavevectors, with the long-ranged forces of the Born charges. A mode's diffusivity sums its couplings to the others by the heat flux, and we gave that sum's delta function a Gaussian's standard deviation of 1.1 meV, which is four spacings of the lower half of the modes. The modes have Bose–Einstein statistics, and the structure is frozen at every temperature. Anharmonicity, the long free paths of sound waves, any electrons' heat and a film's interfaces are left out.", "known_error": "It usually reads low, and it failed its check on films. For about 55 bulk oxide glasses at room temperature, it gave a median 0.8 of the measured value, and 0.65 to 1.1 for eight in ten. About a quarter of those were measured as diffusivities, which we multiplied by our own heat capacities. For 19 oxide and nitride films the median was 0.8 too, but that range was 0.5 to 1.6, and it predicted the changes between one laboratory's films no better than assuming none. In–Zn and In–Ga–Zn oxides read 0.45 to 0.75, and no oxide of Hf or Zr could be checked. Other temperatures are nearly unchecked, and the cold values can be much lower still, as Si₃N₄'s was at 100 K.", "cautions": ["Some of these results are doubtful; see the notes after them."], "at_300_k_w_per_m_k": 0.872, "along_x_y_and_z_at_300_k_w_per_m_k": [0.86, 0.904, 0.85], "by_temperature_w_per_m_k": {"100 K": 0.463, "150 K": 0.625, "200 K": 0.739, "250 K": 0.817, "300 K": 0.872, "400 K": 0.938, "500 K": 0.973, "600 K": 0.994}, "notes_on_the_results": {"cautions": ["In this cell, the Bragg reflections are near or over our limit for a glass, so there may be some crystalline order."]}}, "dielectric_response": {"method": "Perturbation theory in r²SCAN+rVV10 by our DFT code, on a shifted 2×2×2 mesh, with the ions' part from the harmonic modes at Γ. One soft mode can dominate that part in a cell.", "known_error": "These weren't themselves checked against measurements. In 356 oxide cells both constants were a median 2% above those of a method in VASP, whose static constant erred by about 25% against measured oxides. That one was 1.6 to 1.8 times too high for five of nine films with much La or Zr, and only 0.4 to 0.6 of the four highest measured constants, those of Nb₂O₅, SrTa₂O₆, LaLuO₃ and a bismuth borate.", "electronic_dielectric_constant": 4.43, "static_dielectric_constant": 17.2, "mean_born_charges_e": {"In": 3.38, "O": -2.22, "Sn": 4.09, "Zn": 2.26, "Zr": 4.87}}, "run_times": ["r²SCAN+rVV10 relaxation, perturbation theory with a field and Allen–Feldman sums in our DFT code (98 atoms): 693 s on 16 vCPUs (AMD EPYC)."]}